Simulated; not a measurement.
{"formula": "BaAg2RuBr8", "space_group": "P-1", "property": "electric field gradients and quadrupole couplings", "method": {"name": "r²SCAN+rVV10", "program": "dft", "known_error": "In our tests on 74 crystals, none a known magnet or with a U, 83 quadrupole couplings lay typically 10% from the measured ones, but small ones can be far off, and in four salts with nearly degenerate d orbitals Fe's Mössbauer splittings were mostly 1.6 to 3 times too large."}, "notes": ["The gradients are for atoms at rest. Vzz is the tensor's principal value of largest size. A coupling is the size of eQVzz/h, for the isotope's tabulated quadrupole moment Q (Stone, IAEA, INDC(NDS)-0833, 2021). A site's number counts its element's sites in the structure's order.", "The gradients are those of the magnetic state, whose order, uneven filling of the orbitals or slight distortion can give a site a gradient or an asymmetry that the structure's symmetry forbids. Where it makes a site's atoms differ, the largest is given. An NQR line leaves out the hyperfine field of that order, which would split it.", "The remaining notes are on the crystal's structure and ground state.", "Without a U, the gap in r²SCAN+rVV10 of a compound with moments on an open d shell can be several times too narrow.", "r²SCAN+rVV10 can choose the wrong magnetic order, or give one to a crystal that really has none."], "caution": "The crystal's structure or ground state is in some doubt; see the notes after the results.", "values": {"sites": {"Ag": {"Vzz_1e21_V_per_m2": 3.55, "asymmetry": 0.21}, "Ba": {"Vzz_1e21_V_per_m2": 8.61, "asymmetry": 0.36, "isotope": "137Ba", "quadrupole_coupling_size_MHz": 49.1, "highest_NQR_line_MHz": 25.1}, "Ru": {"Vzz_1e21_V_per_m2": 14.8, "asymmetry": 0.39, "isotope": "101Ru", "quadrupole_coupling_size_MHz": 164, "highest_NQR_line_MHz": 48.0}, "Br1": {"Vzz_1e21_V_per_m2": 26.5, "asymmetry": 0.26, "Vzz_axis": "towards a neighbouring Ru", "isotope": "79Br", "quadrupole_coupling_size_MHz": 197, "highest_NQR_line_MHz": 99.9}, "Br2": {"Vzz_1e21_V_per_m2": 31.9, "asymmetry": 0.36, "Vzz_axis": "towards a neighbouring Ru", "isotope": "79Br", "quadrupole_coupling_size_MHz": 238, "highest_NQR_line_MHz": 122}, "Br3": {"Vzz_1e21_V_per_m2": 32.1, "asymmetry": 0.22, "Vzz_axis": "towards a neighbouring Ru", "isotope": "79Br", "quadrupole_coupling_size_MHz": 240, "highest_NQR_line_MHz": 121}, "Br4": {"Vzz_1e21_V_per_m2": -10.2, "asymmetry": 0.74, "Vzz_axis": "at 81° to its shortest bond (to Ag)", "isotope": "79Br", "quadrupole_coupling_size_MHz": 76.0, "highest_NQR_line_MHz": 41.3}}}, "structure": {"cell": {"a": 6.189, "b": 6.655, "c": 8.868, "alpha": 90.14, "beta": 90.72, "gamma": 110.45}, "sites": [["Ag", "2i", 0.0106, 0.5099, 0.234], ["Ba", "1a", 0, 0, 0], ["Ru", "1b", 0, 0, 0.5], ["Br", "2i", 0.2264, 0.7637, 0.4972], ["Br", "2i", 0.2588, 0.2351, 0.306], ["Br", "2i", 0.2637, 0.2313, 0.6994], ["Br", "2i", 0.3031, 0.6928, 0.9937]], "relaxed_in": "r²SCAN+rVV10", "starting_structure": "a calculated one from the Alexandria database"}, "ground_state": {"method": "r²SCAN+rVV10", "program": "dft", "energy_above_hull_meV_per_atom": 43, "magnetic_order": "antiferromagnetic"}, "notes_on_the_results": {"notes": ["By Löwdin's projections, Br1's p orbital along the axis of Vzz holds 1.59 electrons, and the two across it 1.84 each on average; Br2's p orbital along the axis of Vzz holds 1.59 electrons, and the two across it 1.86 each on average; Br3's p orbital along the axis of Vzz holds 1.59 electrons, and the two across it 1.87 each on average. These counts move charge from anions to cations, so they compare only between sites with like neighbours, and to about 0.03 electron. In our tests such counts followed large changes of a gradient, but not always those of about 10%.", "The remaining notes are on the crystal's structure and ground state.", "The ground state leaves out spin–orbit coupling, which is strong on Ru, and can change or remove the moments, and with them the order and any gap."]}, "run_times": {"this_property": ["r²SCAN+rVV10 single point with electric field gradients (24 atoms, 60 k-points, spin-polarised): 3.1 min on 16 vCPUs (Intel Xeon).", "r²SCAN+rVV10 single point (24 atoms, 60 k-points, spin-polarised): 3.0 min on 16 vCPUs (Intel Xeon).", "Together these used 98 vCPU-minutes."]}}